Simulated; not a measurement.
{"formula": "TiTaMnRu", "space_group": "P4mm", "property": "Mössbauer parameters", "of": {"nucleus": "99Ru"}, "method": {"name": "r²SCAN", "program": "dft", "known_error": "In our tests its isomer shifts missed 11 measured ones by 0.06 mm/s on average, of a range of 1.9."}, "notes": ["The parameters are for atoms at rest. Velocities are for the γ ray of 89.4 keV. The coupling is eQVzz, for the excited level's tabulated quadrupole moment Q of +231 mb (Stone, IAEA, INDC(NDS)-0833, 2021).", "The isomer shift is against Ru metal, from the density at the nucleus by a straight line that is fitted to the measured shifts of 11 sites. Four of those are complex ions, which we calculated in salts of our own choice. We haven't compared this nucleus's calculated couplings with measured ones.", "Spin–orbit coupling is left out, which can move the gradients at and beside Ta. In our tests it moved some heavy elements' by next to nothing, and Bi's in Bi₂Se₃ by over half."], "values": {"sites": {"Ru": {"isomer_shift_mm_per_s": 0.05, "quadrupole_coupling_mm_per_s": -0.04, "Vzz_1e21_V_per_m2": -0.56, "asymmetry": 0, "Vzz_axis": "along c"}}}, "structure": {"cell": {"a": 3.06, "c": 6.122}, "sites": [["Ti", "1a", 0, 0, 0], ["Ta", "1a", 0, 0, 0.481], ["Mn", "1b", 0.5, 0.5, 0.2408], ["Ru", "1b", 0.5, 0.5, 0.7456]], "relaxed_in": "r²SCAN", "starting_structure": "a calculated one from the Alexandria database"}, "ground_state": {"method": "r²SCAN", "program": "dft", "energy_above_hull_meV_per_atom": 41, "magnetic_order": "none"}, "notes_on_the_results": {"notes": ["By Löwdin's projections, Ru's d orbitals hold 7.39 electrons, and dxy + dx²−y² − (dxz + dyz)/2 − dz² is +0.03, with z along the axis of Vzz. These counts move charge from anions to cations, so they compare only between sites with like neighbours, and to about 0.03 electron. A positive imbalance makes Vzz more positive, but uneven p orbitals, which aren't counted, often outweigh it."]}, "run_times": {"this_property": ["r²SCAN single point with electric field gradients (4 atoms, 16,848 k-points): 22 s on 16 vCPUs (AMD EPYC).", "r²SCAN single point with electric field gradients (4 atoms, 6,498 k-points): 37 s on 4 vCPUs (AMD EPYC).", "r²SCAN single point (4 atoms, 3,584 k-points): 29 s on 4 vCPUs (AMD EPYC).", "Together these used 10 vCPU-minutes."]}}